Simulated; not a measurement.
{"formula": "Ca2Au3Ga4Bi", "space_group": "P-4m2", "property": "Bader charges", "method": {"name": "r²SCAN, with Bader's analysis of the density", "program": "our DFT code", "known_error": "In our tests on over 100 crystals, our DFT code's and VASP's mean charges of an element differed by 0.01 e in the median, and by about 0.3 e at most, in perchlorates, where our DFT code's match a calculation with all the electrons."}, "notes": ["Sites are numbered by element in the order of the structure's list, and are given only where an element's atoms differ by 0.05 e or more.", "A Bader charge is not an oxidation state: in a salt it's usually smaller, and in an alloy it also counts how the atoms share the space.", "Our own script averages the atoms' charges, and gives any maximum of the density on a bond between two like atoms of a non-metal or metalloid to those atoms.", "Electrons between the atoms, as in an electride, count as an atom's unless the density has a maximum there.", "The values leave out spin–orbit coupling."], "structure": {"cell": {"a": 4.404, "c": 11.221}, "sites": [["Ca", "2g", 0, 0.5, 0.269], ["Au", "1a", 0, 0, 0], ["Au", "2g", 0, 0.5, 0.6242], ["Ga", "1c", 0.5, 0.5, 0.5], ["Ga", "1d", 0, 0, 0.5], ["Ga", "2g", 0, 0.5, 0.8447], ["Bi", "1b", 0.5, 0.5, 0]], "relaxed_in": "r²SCAN", "starting_structure": "a calculated one from the Alexandria database"}, "values": {"mean_charges_e": {"Ca": 1.45, "Au": -1.22, "Ga": 0.21, "Bi": -0.08}, "charges_of_unlike_sites_e": {"Au1": -0.94, "Au2": -1.36, "Ga1": 0.35, "Ga2": 0.35, "Ga3": 0.06}, "mean_basin_volumes_Å3": {"Ca": 15.2, "Au": 28.5, "Ga": 18.4, "Bi": 28.2}}, "ground_state": {"method": "r²SCAN", "program": "our DFT code", "energy_above_hull_meV_per_atom": 82, "magnetic_order": "none"}, "run_times": {"this_property": ["Our DFT code, r²SCAN single point with Bader charges (10 atoms, 384 k-points): 37 s on 4 vCPUs (AMD EPYC)."]}}